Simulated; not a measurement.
{"series": "Exchange of hydroxide, oxide or water for H₂O₂, to give V(V) with 2 × peroxide, at a net charge of q", "what_changes": "the net charge q, by protons", "about": "These values are gathered from the members' own records, and the series may have further members that aren't given here. A pair of members is compared in the methods that have both. The methods disagree on it if two put it in opposite orders, each by more than any stated margin, and it's otherwise too close to tell if one is within that margin. Signs are counted likewise. A percentage is null where the mean size is within the margin. Agreement between methods doesn't show that they're right.", "quantities": [{"quantity": "log₁₀ K of exchange, with 12 outer waters", "methods_and_checks": ["Single points in def2-TZVPD and SMD water, with any CCSD(T) in a local approximation (DLPNO) and near its basis limit, on B3LYP-D4's structures and vibrations of the lowest forms that a learned potential proposed, at 25 °C. Any CCSD(T) has ωB97M-V's outer waters. All methods share their arrangements, which scatter by about 6 kJ/mol a solute, so small differences between members may be chance. We found too few measured constants of this sort to check it. As a rough guide, this is the check of our binding constants. Against 553 binding constants that were measured, or follow from measured constants, ωB97M-V's values with 12 outer waters were 2.5 powers of ten off on average (50% of their mean size), with a mean error of +1.8.", {"for": ["q = +1", "q = −1"], "about": "The local approximation can err more for a metal's oxo ions than for other species. On seven such reactions it was within 0.04 eV of canonical CCSD(T) for four, and off by 1.0, 2.2 and 2.3 powers of ten for the rest, the last being for HMnO₄'s pKa with no outer waters, which it puts at −2.0 against the canonical −4.3 (about 50% off)."}], "members": [{"member": "q = +1", "note": "[VO(O₂)(H₂O)₄]⁺ + H₂O₂ ⇌ [VO(H₂O₂)(O₂)(H₂O)₃]⁺ + H₂O.", "ωB97M-V": -0.9, "PBE0-D3(BJ)": 0.1, "r²SCAN-D4": -0.2, "CCSD(T)": -1.4}, {"member": "q = 0", "note": "[VO(O₂)(OH)(H₂O)₂] + H₂O₂ ⇌ [VO(HO₂)(O₂)(H₂O)₂] + H₂O. Its record lists a doubt.", "ωB97M-V": 4.9, "PBE0-D3(BJ)": 5.6, "r²SCAN-D4": 5.7}, {"member": "q = −1", "note": "[VO(O₂)(OH)₂]⁻ + H₂O₂ ⇌ [VO(O₂)₂(H₂O)]⁻ + H₂O. Its record lists a doubt.", "ωB97M-V": 9.9, "PBE0-D3(BJ)": 9.4, "r²SCAN-D4": 10.7}]}, {"quantity": "log₁₀ K of exchange, with no outer waters", "methods_and_checks": ["Single points in def2-TZVPD and SMD water, with any CCSD(T) in a local approximation (DLPNO) and near its basis limit, on B3LYP-D4's structures and vibrations of the lowest forms that a learned potential proposed, at 25 °C. Each species' form was chosen by ωB97M-V, allowing for outer waters, and so needn't be its lowest without them, or in another method. We found too few measured constants of this sort to check it. As a rough guide, this is the check of our binding constants. Against 553 binding constants that were measured, or follow from measured constants, ωB97M-V's values with no outer waters were 9.3 powers of ten off on average (185% of their mean size), with a mean error of +9.3.", "The local approximation can err more for a metal's oxo ions than for other species. On seven such reactions it was within 0.04 eV of canonical CCSD(T) for four, and off by 1.0, 2.2 and 2.3 powers of ten for the rest, the last being for HMnO₄'s pKa with no outer waters, which it puts at −2.0 against the canonical −4.3 (about 50% off)."], "members": [{"member": "q = +1", "note": "[VO(O₂)(H₂O)₄]⁺ + H₂O₂ ⇌ [VO(H₂O₂)(O₂)(H₂O)₃]⁺ + H₂O.", "ωB97M-V": -4.9, "PBE0-D3(BJ)": -4.6, "r²SCAN-D4": -4.0, "LC-ωPBE-D3(BJ)": -5.2, "CCSD(T)": -5.4}, {"member": "q = 0", "note": "[VO(O₂)(OH)(H₂O)₃] + H₂O₂ ⇌ [VO(HO₂)(O₂)(H₂O)] + 3 H₂O. Its record lists a doubt.", "ωB97M-V": 8.1, "PBE0-D3(BJ)": 9.7, "r²SCAN-D4": 8.9, "LC-ωPBE-D3(BJ)": 9.5, "CCSD(T)": 7.6}, {"member": "q = −1", "note": "[VO(O₂)(OH)₂]⁻ + H₂O₂ ⇌ [VO(O₂)₂(H₂O)]⁻ + H₂O. Its record lists a doubt.", "ωB97M-V": 4.9, "PBE0-D3(BJ)": 4.5, "r²SCAN-D4": 6.2, "LC-ωPBE-D3(BJ)": 5.0}]}, {"quantity": "the product's shortest bond from the centre to that ligand, in Å", "methods_and_checks": ["B3LYP-D4 in C-PCM water, with no outer waters. Each species' form was chosen by ωB97M-V, allowing for outer waters, and so needn't be its lowest without them, or in another method."], "members": [{"member": "q = +1", "note": "In [VO(H₂O₂)(O₂)(H₂O)₃]⁺.", "B3LYP-D4": 1.833}, {"member": "q = 0", "note": "In [VO(HO₂)(O₂)(H₂O)].", "B3LYP-D4": 1.823}, {"member": "q = −1", "note": "In [VO(O₂)₂(H₂O)]⁻.", "B3LYP-D4": 1.852}]}]}